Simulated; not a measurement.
{"formula": "Cs3InI4", "space_group": "Cmmm", "property": "relaxed structure and formation energy", "method": {"name": "r²SCAN+rVV10", "program": "our DFT code"}, "notes": ["A learned potential took the relaxation's first steps, and DFT finished it. No distortion of lower symmetry was looked for, except any that an order of spins or orbitals brings, so the crystal may be unstable against one.", "The values with spin–orbit coupling rest on a further run, with no atom moved. All the others leave it out. In our tests on six compounds, our DFT code and VASP differed by 0.01 eV per atom on average in the coupling's effect on the formation energy.", "The hull is built from a list of measured and predicted phases of these elements, in the same method. Most of those were relaxed by a learned potential and then loosely by DFT, which in a few left the potential's cell as it was.", "A label such as Cs1 counts that element's sites, in the structure's order.", "The formation energy is relative to bcc Cs, fcc In and solid I₂.", "Our list of phases has no other structure of this formula, so none was compared.", "The gap of a halide in r²SCAN+rVV10 is typically 25 to 35% too narrow, by our tests."], "structure": {"cell": {"a": 10.584, "b": 14.964, "c": 5.3}, "sites": [["Cs", "2a", 0, 0, 0], ["Cs", "4f", 0.25, 0.25, 0.5], ["In", "2b", 0.5, 0, 0], ["I", "4h", 0.2697, 0, 0.5], ["I", "4i", 0, 0.2615, 0]], "relaxed_in": "r²SCAN+rVV10", "before_relaxation": {"source": "a calculated one from the Alexandria database", "space_group": "Cmmm", "cell": {"a": 10.811, "b": 15.282, "c": 5.413}, "sites": [["Cs", "2a", 0, 0, 0], ["Cs", "4f", 0.25, 0.25, 0.5], ["In", "2b", 0.5, 0, 0], ["I", "4h", 0.2689, 0, 0.5], ["I", "4i", 0, 0.261, 0]]}}, "values": {"formation_energy_eV_per_atom": -1.416, "energy_above_hull_meV_per_atom": 66, "cohesive_energy_eV_per_atom": 2.77, "band_gap_eV": 3.22, "gap_is_direct": false, "least_direct_gap_eV": 3.31, "density_g_per_cm3": 4.04, "volume_Å3_per_atom": 52.46, "magnetic_order": "none", "formation_energy_with_spin_orbit_eV_per_atom": -1.403, "band_gap_with_spin_orbit_eV": 3.13, "least_direct_gap_with_spin_orbit_eV": 3.21, "dimensions_of_bonding": 3, "is_polar": false, "nearest_neighbours_Å": {"In–I": 3.57, "Cs–I": 3.75}, "neighbours": {"Cs1": "6 I (4 at 3.89 and 2 at 3.91 Å) [CsI₆ octahedron, angles 86 to 94°]", "Cs2": "6 I at 3.75 Å [CsI₆ octahedron, angles 85 to 95°]", "In": "6 I (2 at 3.57 and 4 at 3.60 Å) [InI₆ octahedron, angles 85 to 95°]", "I1": "2 In at 3.60 Å and 4 Cs (2 at 3.75 and 2 at 3.89 Å)", "I2": "1 In at 3.57 Å and 5 Cs (4 at 3.75 and 1 at 3.91 Å)"}, "lowest_mixture_of_other_formulas": [{"formula": "CsI", "space_group": "Pm-3m", "share_of_atoms": 0.75, "formation_energy_eV_per_atom": -1.802, "structure_is_from": "the Materials Project"}, {"formula": "InI", "space_group": "Cmcm", "share_of_atoms": 0.25, "formation_energy_eV_per_atom": -0.522, "structure_is_from": "the Materials Project"}], "energy_above_that_mixture_meV_per_atom": 66}, "notes_on_the_results": {"notes": ["Through its 6 I, In shares edges with 2 In. That count leaves out Cs.", "The relaxed crystal is itself among the listed phases, one from Alexandria.", "No moments survive from a start with parallel spins.", "The band gap is indirect, from the zone-boundary point k = (0.5, 0.5, 0.5) to the zone-boundary point k = (0.5, 0.5, 0). The least direct gap lies at the zone-boundary point k = (0.5, 0.5, 0). Here k is in the reciprocal axes of the conventional cell."], "on_the_method": {"known_error": "On compounds with a large volume per atom in our tests, it missed measured formation enthalpies by 0.06 eV per atom and volumes by 1.7% on average. Its competing phases and elements may have used any of our builds. Put on one zero, their energies agreed within 0.13 meV per atom in nine of ten, but about one magnetic run in fifty ended in another state."}}, "run_times": {"relaxation_and_ground_state": ["The learned potential PET-MAD, first guess at the structure, which DFT may not use (8 atoms): 8 s on 4 vCPUs (AMD EPYC).", "Our DFT code, r²SCAN+rVV10 single point, 2 runs (8 atoms): 12 s (16 k-points) and 20 s (24 k-points, spin-polarised) on 4 vCPUs (Intel Xeon).", "Our DFT code, r²SCAN+rVV10 relaxation (8 atoms, 24 k-points, 5 steps): 24 s on 4 vCPUs (Intel Xeon).", "Our DFT code, r²SCAN+rVV10 relaxation (8 atoms, 96 k-points, 2 steps): 18 s on 16 vCPUs (Intel Xeon).", "Our DFT code, r²SCAN+rVV10 single point with band energies, 2 runs (8 atoms, 32 k-points): 8 s (bands at 48 k-points) and 19 s (bands at 54 k-points) on 16 vCPUs (Intel Xeon).", "Our DFT code, r²SCAN+rVV10 single point with band energies (8 atoms, 32 k-points, bands at 15 k-points): 20 s on 4 vCPUs (Intel Xeon).", "Our DFT code, r²SCAN+rVV10+SOC single point with band energies (8 atoms, 16 k-points, bands at 10 k-points): 9 s on 16 vCPUs (Intel Xeon).", "Together these used 20 vCPU-minutes."]}}